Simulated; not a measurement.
{"formula": "Mn2B", "space_group": "I4/mcm", "property": "optical response and colour of a metal", "method": {"name": "r²SCAN", "program": "dft", "known_error": "In our tests on 21 metals, its reflectance near 633 nm missed the measured one by 4 percentage points in the median, but by 19 to 28 in copper, TiN and AuAl₂, and in an earlier test by 38 in VN."}, "notes": ["The spectrum is that of independent particles, without local fields or spin–orbit coupling. The free electrons' damping isn't calculated, but taken as 0.1 eV. The transitions between bands are smeared by 0.1 eV, and their lifetimes, which would smooth peaks and dips, are left out.", "A reflectance is a flat surface's at normal incidence, and the colour is that of its mirror reflection in daylight. They and ε are means over polarisations. The film is free-standing and has that mean ε, and the sunlight is AM1.5G. The sphere is far smaller than the wavelength, and a value for a range is a mean over photon energy.", "These are the figures of the magnetic order that is given, and can change much with that order. The plasma energy and colour can be far off if the moments are false. Its magnetic order, with its orbitals, has less symmetry than the structure, and so adds to any difference between polarisations. Domains, or warmth, would average that part out.", "The lowest plasmon is taken as the first energy at which ε₁ rises through zero with an ε₂ under 2, or under 5 if that zero is sharp. The strongest peak of energy loss can lie far higher. Over 8 eV ε₁ often grazes zero, so the plasmon can be many eV wide, and another zero could have counted. Its energy hasn't been tested against measurement.", "The remaining notes are on the crystal's structure and ground state.", "r²SCAN can give a metal moments that are too large, or that the real one lacks, and can choose the wrong order."], "caution": "The crystal's structure or ground state is in some doubt; see the notes after the results.", "values": {"unscreened_plasma_energy_of_free_electrons_eV": 2.13, "polarisation_of_plasmon_and_onset": "along c", "lowest_plasmon_eV": 23.32, "interband_onset_eV": null, "reflectance_percent": {"450 nm": 53, "550 nm": 57, "633 nm": 56, "650 nm": 56}, "permittivity_at_633_nm": {"ε1": 8.6, "ε2": 28}, "interband_ε2": {"0.5 eV": 46, "0.75 eV": 45, "1 eV": 39, "1.25 eV": 40, "1.5 eV": 31, "2 eV": 29, "3 eV": 17, "5 eV": 13}, "colour_CIELAB": {"L*": 80, "a*": -1, "b*": 3, "C*": 3}, "sunlight_absorbed_by_an_opaque_piece_percent": 43, "daylight_through_a_10_nm_film_percent": 16, "width_of_hyperbolic_range_eV": null, "absorption_of_a_small_sphere_in_water_um2_per_um3": {"400 to 700 nm": 11, "700 to 1350 nm": 3.5}, "mean_interband_ε2_from_800_to_2500_nm": 40}, "structure": {"cell": {"a": 5.097, "c": 4.229}, "sites": [["Mn", "8h", 0.1625, 0.6625, 0], ["B", "4a", 0, 0, 0.25]], "relaxed_in": "r²SCAN", "starting_structure": "a measured one from the Crystallography Open Database"}, "ground_state": {"method": "r²SCAN", "program": "dft", "energy_above_hull_meV_per_atom": 40, "magnetic_order": "ferrimagnetic"}, "notes_on_the_results": {"notes": ["The free electrons' plasma energy is 2.13 eV (2.0 across c and 2.4 along c). The plasmon is given for light polarised along c, where the crystal conducts best. That polarisation's ε₁ first rises through zero at 0.31 eV, but with an ε₂ of 81 that is too damped to count as a plasmon. The lowest zero that is sharp, or has little loss, is the plasmon at 23.32 eV.", "For light polarised along c, the ε₂ of the transitions between bands is already over 1 at 0.3 eV, the lowest energy that is looked at, so no onset is given. A clear window, in which it stays under 1 just above the plasmon, is looked for only where the plasmon lies under 5 eV.", "At 633 nm, depending on the polarisation, it reflects 57% across c and 54% along c, a contrast of 4 points by the unrounded values.", "The absorption of a small sphere of it in water has no strong, clear peak between 0.5 and 5 eV, but rises to 40 μm² per μm³ by 5 eV. The sphere's plasmon needs ε₁ near −3.5 and a small ε₂.", "From 2.56 eV to 2.95 eV, ε₁ is negative for one polarisation and positive for another, and that is the widest of several such stretches. But to count as hyperbolic it has to be larger in size than ε₂ in both, and no such range is 0.05 eV wide. Within that stretch it comes nearest at 2.81 eV, where ε is −0.04 + 19i across c and 1.5 + 17i along c.", "The order of its spins splits polarisations that the structure makes alike, so its contrast between polarisations and any hyperbolic range may owe something to that order, and aren't given as values.", "The remaining notes are on the crystal's structure and ground state.", "In its magnetic order, a distortion strains the crystal by up to 1.0% and shifts atoms by up to 0.01 Å, which is averaged out in the structure that is given."]}, "run_times": {"this_property": ["r²SCAN single point with independent-particle optics (6 atoms, 12×12×12 k-mesh, 40 empty bands, spin-polarised): 26 min on 4 vCPUs (AMD EPYC)."]}}